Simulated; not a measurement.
{"fragment": "BH2", "formula": "BH2", "covered_by": "Br*, 7 in the cell, or 6.3 a nm²", "face": "Mo(321)", "about": "Part of a network of reactions for the thermal atomic layer deposition of Mo on itself. The slab was cut from the crystal at rev-vdW-DF2's lattice (a = 3.149 Å), and is 8.2 Å thick, with its lowest 45% of atoms held. It has narrow (110) terraces, between close-packed steps. In rev-vdW-DF2's tests of this slab with Cl, CO and an adatom, a finer k-mesh than the energies' moved an energy of adsorption by up to 0.02 eV (0.9%), a wider cell (where the site was the same) by 0.010 eV (0.5%), and more held layers by 0.007 eV (0.4%), where the percentages are of those energies' mean size.", "method": "Plane-wave PAW DFT in our DFT code. rev-vdW-DF2 made the structures and vibrations, from starts that learned potentials proposed, and r²SCAN+rVV10, optB88-vdW and RPBE are single points on those structures. optB88-vdW is close kin to rev-vdW-DF2, so their agreement shows little. RPBE has no dispersion, so it binds large fragments too weakly, to the slab and to each other. A star marks what is adsorbed. Energies are electronic, with no zero-point energy unless they say so. PET-MAD ran with D3 dispersion. The slab is Mo66, with its lowest 30 atoms held, in a cell of 1.11 nm² by 25 Å, with a dipole correction. Its k-mesh is 2×2 shifted for structures and 3×3 for energies, which are extrapolated from a Gaussian smearing of 0.2 eV. Each energy had a search for lower electronic states. rev-vdW-DF2's also tested for a magnet, and the other methods have spin only where it found one. In a bond or a structure the slab's atoms are marked (s) and the layer's (l), and z is from the slab's highest atom under the layer alone. Atoms count as bonded within 1.22 times the sum of their covalent radii plus 0.1 Å, and hollows of different stacking aren't told apart. Wavenumbers are with the slab held still, so by the reduced mass the stretch of a bond to one of its atoms is too low, by up to about half where that atom is much the lighter. The layer is held still too, so the stretch of a heavy atom's bond to one of its light atoms can be several times too low. The layer's copies are spectators, and whatever the equation names is added to them. Every structure has that same count, which stay whole on the slab but are arranged anew, and its energy is taken against the layer alone, as its own search arranged it, which needn't be the lowest way. What is added can squeeze the spectators into the rest of a small cell, which can cost more than on a wide face at this coverage. Only a metal atom that is added, bare or in a complex, may bond to spectators, and not if one of its ligands is their like. Any other bond to one counts as another species, and so as another step. Whether such a layer would form, or last at a process's temperature, isn't tested here.", "the_layer_alone_in_rev-vdW-DF2": {"copies_by_their_bonds": {"Br to 3 Mo": 4, "Br to 2 Mo": 3}}, "known_errors": ["Against 9 binding energies of H, O and small molecules on Ru, Rh and Ir, derived from measurements, the mean absolute error was 0.33 eV (29% of the mean size) in rev-vdW-DF2, 0.49 (43%) in r²SCAN+rVV10, 0.33 (29%) in optB88-vdW and 0.29 (25%) in RPBE. In rev-vdW-DF2, all of them were too strong. RPBE's error is mostly that of NH₃ and two alkanes, which it binds too weakly or not at all. In rev-vdW-DF2, 7 differences between them of over 0.2 eV (0.61 on average) were 25% off, and 100% had the right sign. So rev-vdW-DF2 missed our pass mark (0.2 eV and 25%, with differences under 50% off and 85% right in sign). Trends between faces are barely tested. No measured case had a halogen, a precursor or a large ligand, or was on Mo or a compound.", "That check is of clean faces. Among spectators only two values were checked, water's binding among O on Ru and CO's barrier to burning among O on Rh (with 0.44 of a layer, against the measured 0.5), and the mean absolute error was 0.18 eV (20% of the mean size) in rev-vdW-DF2, 0.33 (37%) in r²SCAN+rVV10, 0.18 (21%) in optB88-vdW and 0.27 (30%) in RPBE. These are too few for a pass.", "A lower arrangement may exist. A fragment that is no step's reactant has seldom had such a start.", "Of 161 random states and tops on covered faces, a search twice as long from another seed found one lower by over 0.1 eV for 29 (18%), by 1.12 eV at most, and only a higher one for 25. It found one for 1 of the 2 that had none.", "In 14 random cases with no spin in the narrower cells, VASP's r²SCAN+rVV10 gave the saddles' heights over their two ends within 0.008 eV of this program's on average (1.0% of their mean size), and 0.04 eV at worst."], "search": "The learned potential PET-MAD relaxed 68 starts, and then 48 changes to the lowest. Some were set aside, as it bonded to a spectator (14 starts). Another learned potential relaxed the lowest again. DFT relaxed 5 of the proposed structures.", "reaction": "BH3(g) → BH2* + 0.5 H2(g)", "its_energy_eV": {"covered": {"rev-vdW-DF2": -2.2, "r²SCAN+rVV10": -2.39, "optB88-vdW": -1.99, "RPBE": -1.73, "range": "0.66 eV, 32% of their mean size (0.40 eV without RPBE)", "signs": "agree"}, "clean": {"rev-vdW-DF2": -2.75, "r²SCAN+rVV10": -2.96, "optB88-vdW": -2.54, "RPBE": -2.3}}, "rise_from_the_clean_face_eV": {"rev-vdW-DF2": 0.54, "r²SCAN+rVV10": 0.57, "optB88-vdW": 0.54, "RPBE": 0.57, "range": "0.03 eV, 5% of their mean size (0.03 eV without RPBE)", "signs": "agree"}, "in_rev-vdW-DF2": {"bonded": "B to 4 Mo; H to 1 Mo (×2)", "bonded_on_the_clean_face": "B to 4 Mo; H to 1 Mo (×2)", "bonds_to_the_slab_Å": {"B1–Mo(s)": [2.26, 2.29, 2.32, 2.4], "H2–Mo(s)": [1.94], "H3–Mo(s)": [1.95]}, "own_bonds_Å": {"B1–H2": 1.29, "B1–H3": 1.28}, "bader_charge_e": -0.72, "bader_charges_e": {"B1": 0.28, "H2": -0.49, "H3": -0.51}, "work_function_eV": {"the_layer_alone": 4.72, "with_it": 4.86}, "wavenumbers_cm-1": "270 435 451 477 552 1005 1323 1870 1993", "to_the_nearest_spectators_Å": ["H2–Br(l) 2.87", "H3–Br(l) 2.94", "H2–Br(l) 3.36"], "structure_Å": "B1 0.00 0.00 0.22; H2 -0.70 -0.47 1.20; H3 0.97 0.50 0.88; Mo(s) 0.76 -1.36 -1.61; Mo(s) -1.29 0.52 -1.64; Mo(s) 1.69 1.08 -0.84; Mo(s) -1.19 -1.95 0.05; Br(l) 0.29 -2.98 2.17; Br(l) 3.14 2.02 2.15; Br(l) -3.58 1.02 2.07"}, "run_times": ["a search for a fragment's layers with the learned potential PET-MAD (80 atoms): 1,200 s on 16 vCPUs (AMD EPYC).", "anneals by molecular dynamics, and relaxations with a learned potential, and not DFT (73 atoms): 96 s on one shared H100.", "relaxations with a learned potential, and not DFT, 2 runs (73 to 76 atoms): 1 to 2 s each on one shared H100.", "rev-vdW-DF2 relaxation of a slab in our DFT code, 10 runs (73 to 76 atoms): 66 to 480 s each on 16 vCPUs (AMD EPYC, Intel Xeon).", "rev-vdW-DF2 single point on a slab in our DFT code, with a search for lower electronic states, 3 runs (73 to 76 atoms): 28 to 813 s each on 16 vCPUs (AMD EPYC, Intel Xeon).", "a search for a fragment's poses with the learned potential PET-MAD (69 atoms): 102 s on 16 vCPUs (AMD EPYC).", "a search for a fragment's poses among spectators with the learned potential PET-MAD (76 atoms): 241 s on 16 vCPUs (AMD EPYC).", "r²SCAN+rVV10 single point on a slab in our DFT code, with a search for lower electronic states, 2 runs (73 to 76 atoms): 178 to 239 s each on 16 vCPUs (AMD EPYC).", "optB88-vdW single point on a slab in our DFT code, with a search for lower electronic states, 2 runs (73 to 76 atoms): 58 to 252 s each on 16 vCPUs (AMD EPYC, Intel Xeon).", "RPBE single point on a slab in our DFT code, with a search for lower electronic states, 2 runs (73 to 76 atoms): 48 to 61 s each on 16 vCPUs (AMD EPYC).", "rev-vdW-DF2 force constants of an adsorbate by finite differences in our DFT code (76 atoms): 1,099 s on 16 vCPUs (Intel Xeon)."]}